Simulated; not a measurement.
{"film": "amorphous GeSe₂", "gas": "NH₃", "method": "Plane-wave PAW DFT in VASP 6.6.1, at Γ, in fixed periodic cells with one neutral molecule or atom of the gas. The learned potential PET-MAD-S 1.6, with D3, proposed the sites and paths, and chose the optimiser's steps. Any structure here was then relaxed on r²SCAN+rVV10's own forces, with a cutoff of 400 eV and VASP's standard PAW datasets for most non-metals. Those settings also gave the vibrations, and leave multiple bonds such as N₂'s about 1% too long. Energies are single points at those structures, with more accurate datasets and a cutoff of 600 eV, in r²SCAN+rVV10, rev-vdW-DF2, PBE0-D3(BJ) and r²SCAN. The last lacks long-range dispersion, and any of them may prefer another site or path than the first's. Spin is assumed to be absent. Energies have no zero-point or thermal term, unless they say so.", "cells": "The film is modelled by 6 periodic cells, with no surface, which were chosen from 10 for a low energy and a wide gap. First a learned NEP potential quenched them from the melt at a median of about 0.5 K/ps under 0.3 GPa, and the learned PET-MAD-S 1.6 annealed those. r²SCAN, in an earlier build of our DFT code, then aged each by keeping whichever of over 100 local disturbances lowered it, and r²SCAN+rVV10 relaxed it to zero stress. This case tried 5 of them, with their atoms relaxed again in VASP.", "check_against_measurements": "This case has no verdict of its own. r²SCAN+rVV10's medians, with zero-point energy, were compared with measurements by marks that were set beforehand. Plain, melt-quenched amorphous SiO₂ passes, against silica glass. For He, Ne, H₂, O₂, Ar and N₂ the barriers to diffusion are off by 0.11 eV (14%) on average, and the permeabilities, at 200 to 1,000 °C, by a factor of 5. With Kr too, the permeabilities' activation energies are off by 0.16 eV (19%). Ar's barriers are too high, and O₂'s and N₂'s too low. SiO₂ of ordinary density that was built by bond switching is too open: its permeabilities are about 30 times too high, and their activation energies just miss their mark of 25%. A looser set of four barriers to diffusion, whose real films may differ from these cells, is off by 44%, and misses its mark of 35%. He's in amorphous ZrSiO₄ is within 1%, and water's is too low by under 10% in SiO₂ and by about a quarter in porous SiCOH, but H₂'s in hydrogenated carbon is six times too high. Against membranes that probably have pores or defects, with no mark, the activation energies of He and H₂ in SiC:H are six to eight times too high, and in the most methylated SiCOH, He's is about 20% too high and CO₂'s a third of the measured one. So a deposited film may pass a gas far more easily than these cells do.", "known_errors": "These are of the barrier to permeation in r²SCAN+rVV10, with percentages of the values' mean size. A case's cells scatter by 0.42 eV (37%) on average, as a standard deviation, so a median of five is itself rough. In cells of 22 films, nearly all of light elements, eight k-points or single points in a second code (our DFT code) each moved it by under 0.01 eV (under 1%) on average. Relaxing at the final settings moved it by 0.02 eV (1%), mostly through one cell that fell by a fifth. In the learned potential, eight copies of the cell with one molecule lowered it by 0.04 eV (3%) on average, and by up to 0.12 eV, in the 20 that converged. A harder search from another seed gave the same value, to 0.03 eV, in 24 of 28 cells, a lower one in two, a higher one in one, and no path in one. ", "film_alone": {"atoms_in_a_cell": {"Ge": 34, "Se": 68}, "density_g_per_cm3": 4.17, "median_gap_at_Γ_eV": {"r²SCAN+rVV10": 1.17, "rev-vdW-DF2": 0.94, "PBE0-D3(BJ)": 2.36, "r²SCAN": 1.17}}, "definitions": "A cell's path is the lowest that was found on which the gas can go on without end, in any one direction, through the periodic film. A window is a narrow place between two voids, and a top is a maximum of the energy along a path. The barrier to permeation is the highest top's energy minus the free gas's, and is negative where the whole path lies below that. The barrier to diffusion is that top's energy minus the cell's lowest site's, for a gas that has come to equilibrium among the sites. The gas has to stay whole, with no new covalent bond, though it may bind to a metal's ion, and H₂O, NH₃, HF and H₂ to any cation. Nothing here includes pinholes, cracks, grain boundaries, pores wider than a cell or transport after a reaction, any of which can carry far more in a real film. The potential searched the windows, dropping any hop in which the gas reacts, and it alone shows that a path joins up. DFT converged those of its tops that could be the highest, and their rivals, and then relaxed to both sides of the highest. A ring is a loop of the film's bonds at that top. The gas is followed in straight lines from the top to the minima on both sides, and may cross the smallest ring well before or after the top, which counts only if that ring is still whole. A larger ring is also named if one was found around the gas at the top. A top's lowest vibration is taken for the one along the path, and is left out. The gas's vibrations are harmonic, with the film held. One whose force constant is negative or under 0.05 eV/Å² is listed as soft, and is raised to that wherever it's used. The film's strain energy is that of its atoms as they stand, with the gas taken away, minus the relaxed film's. Two of the film's atoms count as bonded up to 0.33 Å beyond their covalent radii's sum, but not a metal to a metal, Si or Ge, nor two cations that only share an edge. A bond is listed as broken or made only if their distance also changes by more than 0.5 Å.", "cells_with_a_value": 5, "doubts": ["Some of these results are doubtful; see the notes after them."], "median_barrier_to_permeation_eV": {"r²SCAN+rVV10": 0.25, "rev-vdW-DF2": 0.22, "PBE0-D3(BJ)": 0.23, "r²SCAN": 0.47}, "methods_with_dispersion_agree_on_that": {"on_the_sign": true, "spread_eV": 0.03, "as_a_percent_of_r²SCAN+rVV10's": 12}, "median_barrier_to_diffusion_eV": {"r²SCAN+rVV10": 0.96, "rev-vdW-DF2": 0.93, "PBE0-D3(BJ)": 0.91, "r²SCAN": 0.98}, "r²SCAN+rVV10's_medians_with_the_gas's_zero-point_energy_eV": {"permeation": 0.32, "diffusion": 0.99}, "rough_permeability": {"about": "By transition-state theory at each cell's highest top alone: (kT/h) × (q_top/q_gas) × exp(−E/kT) × L²/(3V) ÷ RT. E is the barrier to permeation with no zero-point energy, L the path's repeat and V the cell's volume. q_top is the partition function of the gas's vibrations there, less the lowest, and q_gas the free ideal gas's in a unit volume, both from the bottoms of their wells. Every method takes r²SCAN+rVV10's vibrations. For a dilute gas, the flux through a film is this times the difference in pressure, divided by the thickness. It leaves out other paths and tops, tunnelling, the film's own motion and any change in the film on heating. It's therefore uncertain by a power of ten at best, and by many where the barrier is high, the film is cold or the cells differ. At 25 °C the median cell's lowest site would be half full at about 1e2 Pa, above which the gas isn't dilute and this may not hold.", "median_log10_of_mol_per_m_s_Pa": {"25 °C": {"r²SCAN+rVV10": -20.3, "rev-vdW-DF2": -19.7, "PBE0-D3(BJ)": -19.8, "r²SCAN": -24.0}, "200 °C": {"r²SCAN+rVV10": -18.3, "rev-vdW-DF2": -18.0, "PBE0-D3(BJ)": -18.0, "r²SCAN": -20.6}, "400 °C": {"r²SCAN+rVV10": -17.2, "rev-vdW-DF2": -17.2, "PBE0-D3(BJ)": -17.2, "r²SCAN": -18.9}}, "r²SCAN+rVV10's_in_each_cell": {"25 °C": [-21.8, -20.3, -19.4, -21.0, -16.4], "200 °C": [-19.5, -18.3, -18.0, -18.6, -15.9], "400 °C": [-18.3, -17.2, -17.2, -17.4, -15.5]}}, "by_cell": {"cell 1": {"search": "The potential tried 80 windows and relaxed 130 hops among 146 sites, in 81,477 force calls. The path repeats after 14.3 Å. DFT was run at 4 of its 9 tops, and at 12 of rival paths.", "highest_top": {"energy_above_the_free_gas_eV": {"r²SCAN+rVV10": 0.3, "rev-vdW-DF2": 0.3, "PBE0-D3(BJ)": 0.25, "r²SCAN": 0.53}, "r²SCAN+rVV10": {"it_is": "the highest of a few structures that were relaxed across the path, as no saddle converged near the proposed one", "zero-point_energy_above_the_free_gas's_eV": 0.09, "gas's_wavenumbers_per_cm": [170, 250, 260, 480, 520, 1180, 1600, 1620, 3350, 3460, 3510], "gas's_bonds_Å": [1.02, 1.024, 1.025], "nearest_contacts_Å": "H···Se 2.40, N···Ge 2.44, H···Se 2.51, H···Se 2.80, H···Se 2.91, H···Ge 2.99", "gas's_Bader_charge": 0.04, "from_its_centre_to_the_untouched_film's_nearest_atom_Å": 2.0, "film's_largest_move_Å": "Se 1.33", "film's_strain_energy_eV": 0.81, "film's_bonds_changed": "none", "gas's_atoms_from_its_centre_Å": "N -0.01 0.03 -0.06; H 0.56 -0.82 -0.17; H 0.44 0.59 0.68; H -0.91 -0.26 0.32", "film's_atoms_within_4_Å_of_that_centre": "Ge -0.37 1.26 -2.14; Se -1.78 2.27 -0.51; Se 1.89 1.71 -1.59; Se -1.76 -0.94 2.58; Se 2.71 -1.63 -0.86; Se -0.49 -0.91 -3.17; Se -1.47 -3.43 -0.67; Ge -2.73 -2.49 1.10; Ge 1.80 -1.55 -3.07"}}, "barrier_to_diffusion_eV": {"r²SCAN+rVV10": 0.96, "rev-vdW-DF2": 0.93, "PBE0-D3(BJ)": 0.91, "r²SCAN": 0.98}, "the_step_across_that_top_in_r²SCAN+rVV10": {"gas's_move_Å": 4.3, "film's_largest_move_Å": 1.2, "smallest_ring_found_that_the_gas_passes_through": "our search found none, but can miss a large one", "top_above_the_minima_on_its_two_sides,_at_the_relaxations'_settings_eV": [0.66, 0.02]}}, "cell 2": {"search": "The potential tried 70 windows and relaxed 120 hops among 121 sites, in 76,762 force calls. The path repeats after 14.8 Å. DFT was run at 8 of its 19 tops, and at 8 of rival paths.", "highest_top": {"energy_above_the_free_gas_eV": {"r²SCAN+rVV10": 0.25, "rev-vdW-DF2": 0.22, "PBE0-D3(BJ)": 0.31, "r²SCAN": 0.47}, "r²SCAN+rVV10": {"it_is": "a converged saddle", "zero-point_energy_above_the_free_gas's_eV": 0.06, "gas's_wavenumbers_per_cm": [130, 180, 210, 270, 320, 1080, 1610, 1620, 3420, 3540, 3560], "gas's_bonds_Å": [1.017, 1.018, 1.021], "nearest_contacts_Å": "H···Se 2.62, H···Se 2.67, H···Se 2.71, H···Se 2.74, N···Se 2.94, H···Se 3.10", "gas's_Bader_charge": 0.01, "from_its_centre_to_the_untouched_film's_nearest_atom_Å": 2.15, "film's_largest_move_Å": "Se 1.25", "film's_strain_energy_eV": 0.39, "film's_bonds_changed": "none", "gas's_atoms_from_its_centre_Å": "N 0.06 -0.02 0.03; H -0.37 0.79 0.48; H 0.29 0.26 -0.91; H -0.68 -0.72 -0.05", "film's_atoms_within_4_Å_of_that_centre": "Se 1.89 -0.50 2.28; Se -1.53 -0.39 -2.77; Se -2.16 -0.65 2.25; Se 2.10 -1.32 -2.16; Se 1.82 2.31 -1.46; Ge -0.16 -0.97 3.48"}}, "barrier_to_diffusion_eV": {"r²SCAN+rVV10": 1.34, "rev-vdW-DF2": 1.11, "PBE0-D3(BJ)": 1.53, "r²SCAN": 1.33}, "the_step_across_that_top_in_r²SCAN+rVV10": {"gas's_move_Å": 3.6, "film's_largest_move_Å": 1.1, "smallest_ring_found_that_the_gas_passes_through": "our search found none, but can miss a large one", "top_above_the_minima_on_its_two_sides,_at_the_relaxations'_settings_eV": [0.7, 0.19]}}, "cell 3": {"search": "The potential tried 73 windows and relaxed 118 hops among 110 sites, in 71,180 force calls. The path repeats after 15.2 Å. DFT was run at 3 of its 11 tops, and at 7 of rival paths.", "highest_top": {"energy_above_the_free_gas_eV": {"r²SCAN+rVV10": 0.16, "rev-vdW-DF2": 0.17, "PBE0-D3(BJ)": 0.17, "r²SCAN": 0.39}, "r²SCAN+rVV10": {"it_is": "a converged saddle", "zero-point_energy_above_the_free_gas's_eV": 0.08, "gas's_wavenumbers_per_cm": [170, 230, 260, 480, 530, 1190, 1600, 1610, 3340, 3440, 3470], "gas's_bonds_Å": [1.024, 1.024, 1.025], "nearest_contacts_Å": "H···Se 2.45, H···Se 2.51, N···Ge 2.55, H···Se 2.63, H···Se 2.81, H···Se 2.82", "gas's_Bader_charge": 0.02, "from_its_centre_to_the_untouched_film's_nearest_atom_Å": 2.56, "film's_largest_move_Å": "Se 0.57", "film's_strain_energy_eV": 0.66, "film's_bonds_changed": "none", "gas's_atoms_from_its_centre_Å": "N 0.05 0.05 0.03; H -0.60 0.49 -0.63; H 0.50 -0.72 -0.48; H -0.54 -0.41 0.73", "film's_atoms_within_4_Å_of_that_centre": "Ge 1.81 1.25 1.42; Se 0.23 2.93 0.50; Se 1.66 -0.92 2.43; Se 0.45 1.31 -2.90; Se -2.09 -2.36 1.07; Se 1.52 -2.00 -2.30; Ge 1.75 2.64 -1.44; Se -3.73 0.29 -0.43; Se 3.47 1.47 -0.32"}}, "barrier_to_diffusion_eV": {"r²SCAN+rVV10": 0.78, "rev-vdW-DF2": 0.57, "PBE0-D3(BJ)": 0.89, "r²SCAN": 0.79}, "the_step_across_that_top_in_r²SCAN+rVV10": {"gas's_move_Å": 1.1, "film's_largest_move_Å": 1.2, "top_above_the_minima_on_its_two_sides,_at_the_relaxations'_settings_eV": [0.3, 0.38]}}, "cell 4": {"search": "The potential tried 72 windows and relaxed 116 hops among 119 sites, in 77,123 force calls. The path repeats after 24.4 Å. DFT was run at 10 of its 29 tops, and at 6 of rival paths.", "highest_top": {"energy_above_the_free_gas_eV": {"r²SCAN+rVV10": 0.3, "rev-vdW-DF2": 0.31, "PBE0-D3(BJ)": 0.23, "r²SCAN": 0.54}, "r²SCAN+rVV10": {"it_is": "a converged saddle", "zero-point_energy_above_the_free_gas's_eV": 0.07, "gas's_wavenumbers_per_cm": [160, 190, 240, 310, 430, 1060, 1600, 1620, 3410, 3540, 3550], "gas's_bonds_Å": [1.019, 1.02, 1.02], "nearest_contacts_Å": "H···Se 2.66, H···Se 2.71, H···Se 2.85, H···Se 2.86, H···Se 2.98, N···Se 3.02", "gas's_Bader_charge": 0.0, "from_its_centre_to_the_untouched_film's_nearest_atom_Å": 2.26, "film's_largest_move_Å": "Se 0.92", "film's_strain_energy_eV": 0.37, "film's_bonds_changed": "none", "gas's_atoms_from_its_centre_Å": "N 0.03 0.00 0.06; H -0.92 0.39 0.03; H 0.57 0.51 -0.64; H -0.02 -0.96 -0.26", "film's_atoms_within_4_Å_of_that_centre": "Se -2.26 -1.17 -1.67; Se 2.78 -0.81 0.97; Se 0.85 2.87 0.95; Ge 2.04 1.15 2.10; Se -0.73 -2.17 2.24; Se -2.66 1.99 1.35; Se 0.05 -3.78 0.70"}}, "barrier_to_diffusion_eV": {"r²SCAN+rVV10": 1.11, "rev-vdW-DF2": 1.11, "PBE0-D3(BJ)": 1.24, "r²SCAN": 1.11}, "the_step_across_that_top_in_r²SCAN+rVV10": {"gas's_move_Å": 3.4, "film's_largest_move_Å": 0.9, "smallest_ring_found_that_the_gas_passes_through": "Ge₁₂Se₁₂", "top_above_the_minima_on_its_two_sides,_at_the_relaxations'_settings_eV": [0.64, 0.2]}}, "cell 5": {"search": "The potential tried 71 windows and relaxed 44 hops among 90 sites, in 29,776 force calls. The path repeats after 14.8 Å. DFT was run at 4 of its 16 tops, and at 0 of rival paths.", "highest_top": {"energy_above_the_free_gas_eV": {"r²SCAN+rVV10": 0.01, "rev-vdW-DF2": -0.04, "PBE0-D3(BJ)": -0.02, "r²SCAN": 0.23}, "r²SCAN+rVV10": {"it_is": "the highest of a few structures that were relaxed across the path, as no saddle converged near the proposed one", "zero-point_energy_above_the_free_gas's_eV": 0.07, "gas's_wavenumbers_per_cm": [150, 170, 250, 300, 440, 1050, 1610, 1630, 3420, 3540, 3560], "gas's_bonds_Å": [1.018, 1.019, 1.02], "nearest_contacts_Å": "N···Se 2.65, H···Se 2.67, H···Se 2.71, H···Se 2.94, H···Se 2.96, H···Se 3.21", "gas's_Bader_charge": 0.05, "from_its_centre_to_the_untouched_film's_nearest_atom_Å": 2.37, "film's_largest_move_Å": "Se 0.56", "film's_strain_energy_eV": 0.26, "film's_bonds_changed": "none", "gas's_atoms_from_its_centre_Å": "N 0.02 0.01 -0.06; H -0.99 0.15 -0.01; H 0.22 -0.95 0.19; H 0.45 0.60 0.66", "film's_atoms_within_4_Å_of_that_centre": "Se -0.08 1.71 -2.10; Se -1.93 -2.12 1.34; Se 2.15 -1.55 1.94; Ge 2.22 1.14 -2.31; Se 0.19 0.92 3.57; Se 3.38 1.55 -0.23; Ge 3.75 -0.72 0.42; Se -3.87 0.30 -0.63"}}, "barrier_to_diffusion_eV": {"r²SCAN+rVV10": 0.56, "rev-vdW-DF2": 0.41, "PBE0-D3(BJ)": 0.55, "r²SCAN": 0.53}, "the_step_across_that_top_in_r²SCAN+rVV10": {"gas's_move_Å": 3.4, "film's_largest_move_Å": 0.4, "smallest_ring_found_that_the_gas_passes_through": "Ge₁₀Se₁₀", "top_above_the_minima_on_its_two_sides,_at_the_relaxations'_settings_eV": [0.53, 0.07]}}}, "notes_on_the_results": {"doubts": ["The search in cell 1 stopped at its limit, so a lower path is more likely to have been missed there.", "At cell 1's lowest site, the film has settled 0.18 eV below its first form, even with the gas taken out, so that energy counts from the settled film.", "In cell 2, r²SCAN+rVV10 confirmed no saddle at 1 of the path's tops, and slid well aside and below the proposal there, so the value may be too low.", "The search in cell 2 stopped at its limit, so a lower path is more likely to have been missed there.", "The search in cell 3 stopped at its limit, so a lower path is more likely to have been missed there.", "In cell 4, r²SCAN+rVV10 confirmed no saddle at 1 of the path's tops, and slid well aside and below the proposal there, so the value may be too low.", "The search in cell 4 stopped at its limit, so a lower path is more likely to have been missed there."]}, "run_times": ["r²SCAN+rVV10 relaxation and vibrations of the free gas, in VASP (4 atoms): 650 s on 16 vCPUs (Intel Xeon).", "single points in r²SCAN+rVV10, then rev-vdW-DF2, then r²SCAN, then PBE0-D3(BJ), in VASP, 17 runs (4 to 106 atoms): 165 to 10,593 s each on 16 vCPUs (AMD EPYC, Intel Xeon).", "r²SCAN+rVV10 relaxation of the film alone, in VASP, 15 runs (102 atoms): 784 to 4,254 s each on 16 vCPUs (AMD EPYC, Intel Xeon).", "the search for sites and paths with the learned potential PET-MAD-S 1.6, 5 runs (106 atoms): 2,532 to 10,750 s each on 16 vCPUs (AMD EPYC, Intel Xeon).", "r²SCAN+rVV10 relaxation of the gas at a site, in VASP, 17 runs (106 atoms): 613 to 3,569 s each on 16 vCPUs (AMD EPYC, Intel Xeon).", "r²SCAN+rVV10 search for the saddle at a top, in VASP, 62 runs (106 atoms): 915 to 16,149 s each on 16 vCPUs (AMD EPYC, Intel Xeon).", "r²SCAN+rVV10 relaxations from both sides of the highest top, in VASP, 5 runs (106 atoms): 3,419 to 8,256 s each on 16 vCPUs (AMD EPYC, Intel Xeon).", "single points in r²SCAN+rVV10, in VASP, 10 runs (102 atoms): 674 to 1,862 s each on 16 vCPUs (AMD EPYC, Intel Xeon).", "r²SCAN+rVV10 vibrations of the gas in the held film, in VASP, 10 runs (106 atoms): 3,450 to 7,547 s each on 16 vCPUs (AMD EPYC, Intel Xeon)."]}